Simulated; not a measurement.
{"formula": "As2Te", "space_group": "P-3m1", "property": "optical response and colour of a metal", "method": {"name": "r²SCAN+rVV10", "program": "dft", "known_error": "In our tests on 21 metals, its reflectance near 633 nm missed the measured one by 4 percentage points in the median, but by 19 to 28 in copper, TiN and AuAl₂, and in an earlier test by 38 in VN."}, "notes": ["The spectrum is that of independent particles, without local fields or spin–orbit coupling. The free electrons' damping isn't calculated, but taken as 0.1 eV. The transitions between bands are smeared by 0.1 eV, and their lifetimes, which would smooth peaks and dips, are left out.", "A reflectance is a flat surface's at normal incidence, and the colour is that of its mirror reflection in daylight. They and ε are means over polarisations. The film is free-standing and has that mean ε, and the sunlight is AM1.5G. The sphere is far smaller than the wavelength, and a value for a range is a mean over photon energy.", "Local fields would change ε most for light polarised perpendicular to its layers."], "caution": "Some of these results are doubtful; see the notes after them.", "values": {"unscreened_plasma_energy_of_free_electrons_eV": null, "polarisation_of_plasmon_and_onset": "none, as they are those of the mean ε", "lowest_plasmon_eV": null, "interband_onset_eV": null, "reflectance_percent": {"450 nm": 77, "550 nm": 71, "633 nm": 70, "650 nm": 70}, "permittivity_at_633_nm": {"ε1": -5.4, "ε2": 48}, "interband_ε2": {"0.5 eV": 40, "0.75 eV": 49, "1 eV": 55, "1.25 eV": 63, "1.5 eV": 58, "2 eV": 47, "3 eV": 15, "5 eV": 5.1}, "plasmonic_quality_−ε1/ε2_at_633_nm": 0.11, "colour_CIELAB": {"L*": 88, "a*": 0, "b*": -4, "C*": 4}, "sunlight_absorbed_by_an_opaque_piece_percent": 31, "daylight_through_a_10_nm_film_percent": 7, "width_of_hyperbolic_range_eV": 0.0, "absorption_of_a_small_sphere_in_water_um2_per_um3": {"400 to 700 nm": 6.5, "700 to 1350 nm": 1.9}, "mean_interband_ε2_from_800_to_2500_nm": 54}, "structure": {"cell": {"a": 3.925, "c": 16.829}, "sites": [["As", "2c", 0, 0, 0.3639], ["As", "2d", "1/3", "2/3", 0.1129], ["As", "2d", "1/3", "2/3", 0.4371], ["Te", "1a", 0, 0, 0], ["Te", "2d", "1/3", "2/3", 0.7901]], "relaxed_in": "r²SCAN+rVV10", "starting_structure": "a calculated one from the Alexandria database"}, "ground_state": {"method": "r²SCAN+rVV10", "program": "dft", "energy_above_hull_meV_per_atom": 51, "magnetic_order": "none"}, "notes_on_the_results": {"notes": ["In this method it is a semimetal, whose few free carriers depend on how the Fermi level is smeared. Their plasma energy comes out about 1.5 eV (1.6 across c and 1.1 along c), which is too rough to count as a value, and the plasmon gets none either.", "Up to 8 eV, the mean ε₂ of the transitions between bands has a local peak of 63 at 1.2 eV. It is already over 1 at 0.3 eV, the lowest energy that is looked at, so no onset is given.", "At 633 nm, by axis, ε is −17 + 45i across c and 18 + 55i along c. Depending on the polarisation, it reflects 72% across c and 65% along c, a contrast of 7 points.", "The absorption of a small sphere of it in water has no strong, clear peak between 0.5 and 5 eV, but rises to 106 μm² per μm³ by 5 eV. The sphere's plasmon needs ε₁ near −3.5 and a small ε₂.", "From 1.65 eV to 2.28 eV, ε₁ is negative for one polarisation and positive for another. But to count as hyperbolic it has to be larger in size than ε₂ in both, and no such range is 0.05 eV wide. Within that stretch it comes nearest at 1.91 eV, where ε is −17 + 48i across c and 20 + 54i along c."]}, "run_times": {"this_property": ["r²SCAN+rVV10 single point with independent-particle optics (9 atoms, 288 k-points, 63 empty bands): 23 min on 4 vCPUs (AMD EPYC)."]}}